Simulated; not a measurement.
{"formula": "HfCuSn2", "space_group": "P4/nmm", "property": "orbital make-up of the electronic states", "method": {"name": "r²SCAN, with Löwdin's projections of the states", "program": "our DFT code", "known_error": "In our tests on 61 crystals, our DFT code and VASP agreed within 0.05 eV on a centre and 1 point on a share nine times in ten, but another choice of orbitals often changes a share by 10 to 60% of itself, and typically moves a centre by 0.1 eV, or by 0.3 for an early metal's d and 0.7 for a metal's p."}, "notes": ["Our DFT code projects the states on free atoms' orbitals, made orthogonal by Löwdin's method, and our own script averages over energy, so counts and shares are approximate.", "A shell's centre is the mean energy of the middle 80% of its filled states, over all its element's atoms, and its marks are the means around their 10% and 90% points. Its count includes its share of the bonds, so a formally empty shell has one too.", "Energies are from the Fermi level, and states are counted down to −12 eV, or −17 for Hf 5d, Sn 5s and Sn 5p. A shell may have gaps between its marks, so its centre is a mean and needn't be a level. Weight in a distant band can pull a mark far out, and the centre too.", "Densities of states are of both spins, and are converged to about 5%, except beside narrow peaks and in dips. Those at the Fermi level are averaged over about 0.1 eV, so beside a steep edge they take in its tail.", "The rest of the states lies in shells that aren't named, such as most elements' outer s, or in no orbital, as between the atoms. Most metals' empty p shells aren't projected on, so their neighbours' counts and shares take in part of that weight.", "These states are calculated without spin–orbit coupling, which would split Hf 5d and Sn 5p.", "The remaining notes are on the crystal's structure and ground state.", "r²SCAN puts grey tin, the reference for Sn, about 0.1 eV per atom too far below white tin, the metal (against the real difference in Mehl et al., arXiv:2010.07168). So a metal's formation energy can be about 0.1 eV too high for each Sn atom, as our fit to measured intermetallics also finds, with a wide scatter. That changes its energy above the hull only where elemental Sn is a competing phase."], "structure": {"origin_choice": 2, "cell": {"a": 4.153, "c": 9.149}, "sites": [["Hf", "2c", 0.25, 0.25, 0.2479], ["Cu", "2a", 0.75, 0.25, 0], ["Sn", "2b", 0.75, 0.25, 0.5], ["Sn", "2c", 0.25, 0.25, 0.8263]], "relaxed_in": "r²SCAN", "starting_structure": "a guess, made by putting other elements into another crystal's structure, and relaxing or resizing it with learned potentials"}, "values": {"filled_shells": {"Hf 5d": {"electrons_per_atom": 3.3, "centre_eV": -2.33, "lower_mark_eV": -6.7, "upper_mark_eV": -0.4}, "Cu 3d": {"electrons_per_atom": 9.7, "centre_eV": -3.42, "lower_mark_eV": -4.3, "upper_mark_eV": -2.3}, "Sn 5s": {"electrons_per_atom": 1.4, "centre_eV": -7.82, "lower_mark_eV": -10.4, "upper_mark_eV": -3.0}, "Sn 5p": {"electrons_per_atom": 2.9, "centre_eV": -3.39, "lower_mark_eV": -7.4, "upper_mark_eV": -0.9}}, "states_at_the_fermi_level_per_eV_per_atom": 0.47, "mean_states_per_eV_per_atom_in_ranges_from_the_fermi_level": {"−1.5 to 0 eV": 0.47, "−0.3 to 0 eV": 0.51, "0 to 0.3 eV": 0.34, "0 to 1.5 eV": 0.28}, "shares_at_the_fermi_level_percent": {"Hf 5d": 52, "Sn 5p": 30, "Cu 3d": 6, "Sn 5s": 4, "the rest": 9}, "states_at_the_fermi_level_per_eV_per_atom_of_its_element": {"Hf 5d": 0.96, "Cu 3d": 0.12, "Sn 5s": 0.035, "Sn 5p": 0.27}}, "ground_state": {"method": "r²SCAN", "program": "our DFT code", "energy_above_hull_meV_per_atom": 22, "magnetic_order": "none"}, "notes_on_the_results": {"notes": ["Within 1.5 eV of the Fermi level the density of states, per eV and atom and averaged over about 0.1 eV, is highest (0.71) at the lower end of that range. Within 1.5 eV of the Fermi level it is lowest (0.21) at +0.45 eV."]}, "run_times": {"this_property": ["Our DFT code, r²SCAN single point with density of states (8 atoms, 324 k-points, 1,792-point k-mesh for the density of states): 14 s on 16 vCPUs (AMD EPYC)."]}}